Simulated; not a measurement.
{"formula": "Mo2C", "space_group": "P-31m", "property": "surface energy and work function", "of": {"face": "(0 0 0 1)", "terminations": ["C, with 3 Mo at 1.18 Å beneath it as cut", "3 Mo, with 2 C at 1.20 Å beneath it as cut"]}, "method": {"name": "r²SCAN on a slab", "program": "dft", "known_error": "In our r²SCAN tests, work functions were 0.2 eV too low on average and up to 0.7 (37 faces of 16 crystals), and five elements' mean surface energies within 21% of measurement; compounds' are untested."}, "notes": ["The surface stress is rough: in our test on one face of a metal, it went from 0.8 to 1.9 N/m with the mesh and the thickness.", "The cut breaks 38.2 Mo–Mo (2.93 Å) and 12.7 Mo–C (2.10 Å) bonds per nm², for the two new faces together.", "The slab's two sides differ, so its energy and stress are their means, and any pair of numbers is in the order of the terminations.", "The slab is bare and stoichiometric. A learned potential (PET-OMat) chose its cut and starting positions, from which r²SCAN relaxed it, with its middle held. A reconstruction may have been missed, and no other thickness was tried."], "values": {"mean_surface_energy_J_per_m2": 3.04, "work_function_eV": [5.52, 4.75], "mean_tensile_surface_stress_averaged_over_directions_N_per_m": 1.0, "outer_atoms_move_out_from_slab_middle_A": [{"C": -0.2}, {"Mo": -0.13}]}, "measured": ["Measured on Mo2C (phase not stated): work function 4.74 eV."], "structure": {"cell": {"a": 5.216, "c": 4.751}, "sites": [["Mo", "6k", 0.3334, 0, 0.2481], ["C", "1a", 0, 0, 0], ["C", "2d", "1/3", "2/3", 0.5]], "relaxed_in": "r²SCAN", "starting_structure": "a calculated one from the Open Quantum Materials Database", "slab": {"atoms": 27, "thickness_A": 14.3, "surface_cell": {"a": 5.22, "b": 5.22, "gamma": 120.0}}}, "ground_state": {"method": "r²SCAN", "program": "dft", "energy_above_hull_meV_per_atom": 19, "magnetic_order": "none"}, "notes_on_the_results": {"notes": ["Another cut of this face gives 2.98 J/m².", "The remaining notes are on the crystal's structure and ground state.", "The crystal lies 19 meV per atom above another structure of this formula, one from the Materials Project in space group Pbcn."]}, "run_times": {"this_property": ["The learned potential PET-OMat, screening and relaxations of candidate slabs, 3 runs (at most 112 atoms): from 44 s (1 face) to 3.0 min (12 faces) on 16 vCPUs, summing to 4.6 min.", "r²SCAN relaxation in a fixed cell, 6 runs (cell with vacuum): from 55 s (27 atoms, 49 k-points, 5 steps) to 24 min (90 atoms, 18 k-points, 8 steps) on 16 vCPUs (AMD EPYC), summing to 40 min.", "r²SCAN single point, 12 runs: from 8 s (9 atoms, 1,694 k-points) to 5.3 min (90 atoms, 32 k-points, cell with vacuum) on 16 vCPUs, summing to 18 min.", "Together these used 17 vCPU-hours.", "These runs were for 6 cuts of its faces together."]}}